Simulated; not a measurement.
{"formula": "Na2H2P2O7", "space_group": "Fddd", "property": "Bader charges", "method": {"name": "r²SCAN, with Bader's analysis of the density", "program": "our DFT code", "known_error": "In our tests on over 100 crystals, our DFT code's and VASP's mean charges of an element differed by 0.01 e in the median, and by about 0.3 e at most, in perchlorates, where our DFT code's match a calculation with all the electrons."}, "notes": ["Sites are numbered by element in the order of the structure's list, and are given only where an element's atoms differ by 0.05 e or more.", "A Bader charge is not an oxidation state: in a salt it's usually smaller, and in an alloy it also counts how the atoms share the space.", "Our own script averages the atoms' charges, and gives any maximum of the density on a bond between two like atoms of a non-metal or metalloid to those atoms.", "The remaining notes are on the crystal's structure and ground state.", "The gap in r²SCAN is typically 20 to 30% too narrow, by our tests."], "values": {"mean_charges_e": {"Na": 0.9, "H": 0.67, "P": 3.87, "O": -1.56}, "charges_of_unlike_sites_e": {"O1": -1.62, "O2": -1.53, "O3": -1.59, "O4": -1.53}, "mean_basin_volumes_Å3": {"Na": 8.8, "H": 1.1, "P": 2.9, "O": 16.7}}, "structure": {"origin_choice": 2, "cell": {"a": 6.839, "b": 12.273, "c": 27.235}, "sites": [["Na", "32h", 0.0253, 0.2668, 0.4235], ["H", "16f", 0.125, 0.4465, 0.125], ["H", "16g", 0.125, 0.125, 0.5084], ["P", "32h", 0.0328, 0.018, 0.302], ["O", "16g", 0.125, 0.125, 0.2776], ["O", "32h", 0.0288, 0.0442, 0.7439], ["O", "32h", 0.0674, 0.2867, 0.3339], ["O", "32h", 0.101, 0.3047, 0.6685]], "relaxed_in": "r²SCAN", "starting_structure": "a measured one from the Crystallography Open Database"}, "ground_state": {"method": "r²SCAN", "program": "our DFT code", "energy_above_hull_meV_per_atom": 0, "magnetic_order": "none"}, "run_times": {"this_property": ["Our DFT code, r²SCAN single point with Bader charges (52 atoms, 80 k-points): 29 s on 16 vCPUs (AMD EPYC)."]}}